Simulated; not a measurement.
{"formula": "ZrMn3Pd12", "space_group": "P4/mmm", "property": "electric field gradients and quadrupole couplings", "method": {"name": "r²SCAN", "program": "dft", "known_error": "In our tests on 74 crystals, none a known magnet or with a U, 83 quadrupole couplings lay typically 10% from the measured ones, but small ones can be far off, and in four salts with nearly degenerate d orbitals Fe's Mössbauer splittings were mostly 1.6 to 3 times too large."}, "notes": ["The gradients are those of the magnetic state, whose order, uneven filling of the orbitals or slight distortion can give a site a gradient or an asymmetry that the structure's symmetry forbids. An NQR line leaves out the hyperfine field of that order, which would split it.", "The remaining notes are on the crystal's structure and ground state.", "r²SCAN can give a metal moments that are too large, or that the real one lacks, and can choose the wrong order."], "caution": "Some of these results are doubtful; see the notes after them.", "values": {"sites": null}, "structure": {"cell": {"a": 3.936, "c": 15.66}, "sites": [["Zr", "1a", 0, 0, 0], ["Mn", "1b", 0, 0, 0.5], ["Mn", "2g", 0, 0, 0.2549], ["Pd", "1c", 0.5, 0.5, 0], ["Pd", "1d", 0.5, 0.5, 0.5], ["Pd", "2h", 0.5, 0.5, 0.2526], ["Pd", "4i", 0, 0.5, 0.1281], ["Pd", "4i", 0, 0.5, 0.3771]], "relaxed_in": "r²SCAN", "starting_structure": "a calculated one from the Alexandria database"}, "ground_state": {"method": "r²SCAN", "program": "dft", "energy_above_hull_meV_per_atom": 5, "magnetic_order": "antiferromagnetic", "kind_of_order_is_decided_in_this_method": false}, "notes_on_the_results": {"notes": ["The gradients are for atoms at rest. Vzz is the tensor's principal value of largest size, in 10²¹ V/m², and η its asymmetry. C_Q is the size of eQVzz/h, for ⁵⁵Mn, which has spin 5/2 and Q = +330 mb (Stone, IAEA, INDC(NDS)-0833, 2021). A site's number counts its element's sites in the structure's order. None is given as a value, since a gradient at Mn didn't settle.", "The gradient at Mn1 didn't settle, since its Vzz of about +0.02 changes by 0.06 on a coarser mesh of k-points.", "At Mn2, Vzz = +0.173 along c and η = 0, so ⁵⁵Mn has C_Q = 1.38 MHz and its highest NQR line at 0.413 MHz. A coarser mesh of k-points changes it by 8%.", "By Löwdin's projections, Mn2's d orbitals hold 5.41 electrons, and dxy + dx²−y² − (dxz + dyz)/2 − dz² is 0.00, with z along the axis of Vzz. These counts move charge from anions to cations, so they compare only between sites with like neighbours, and to about 0.03 electron. A positive imbalance makes Vzz more positive, but uneven p orbitals, which aren't counted, often outweigh it.", "Vzz at other sites: Zr −0.71, Pd1 −11.0, Pd2 −0.80, Pd3 −2.51, Pd4 −6.45, Pd5 −2.25. Vzz at Pd2 is unsure, since it changes much with the k-points.", "At another element's site that isn't called unsure, a coarser mesh of k-points may change the gradient by up to a quarter, or by 0.04 × 10²¹ V/m² where it is small.", "The remaining notes are on the crystal's structure and ground state.", "The magnetic order is undecided, since the lowest states are too close to rank with confidence."]}, "run_times": {"this_property": ["r²SCAN single point with electric field gradients, 2 runs (32 atoms, spin-polarised): 76 s (128 k-points) and 97 s (200 k-points) on 16 vCPUs (Intel Xeon).", "r²SCAN single point (32 atoms, 576 k-points, spin-polarised): 2.4 min on 16 vCPUs (AMD EPYC).", "Together these used 84 vCPU-minutes."]}}